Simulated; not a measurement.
{"material": "ZrO2 with Ca on 6.25% of the cation sites and Mo on 6.25% of the cation sites, stress-free", "series": ["Fluorite oxides with 2 Ca on cation sites and 2 Mo on cation sites, in a cell of 32 formula units, stress-free: the host changes", "ZrO2 with 2 X on cation sites and 2 Mo on cation sites, in a cell of 32 formula units, stress-free: the element X changes", "ZrO2 with n Ca on cation sites and n Mo on cation sites, in a cell of 32 formula units, stress-free: the number n changes"], "method": "Plane-wave PAW DFT in our DFT code, with static nuclei, in a neutral periodic cell of 32 formula units, Zr28Ca2Mo2O64. Structures were searched with the learned potential PET-MAD, which also proposed the steps, and relaxed on r²SCAN+rVV10's forces at the k-point (¼, ¼, ¼). Values in r²SCAN, PBEsol and LDA are each relaxed again in that functional, on its own lattice, and HSE06's are single points on the r²SCAN+rVV10 structures. Energies, gaps and charges are taken on four k-points that include Γ, after a search for lower electronic states, which also tries spin in the main method, and in the others if the gap is narrow. A gap is between the last filled and the first empty level there, a defect's included. The smooth cutoff is centred at 570 eV, or 510 eV in HSE06. The cell's edges are free and its angles held, but for the monoclinic phase's own. The polar phase's long axis is a, its polar and spacer layers alternate along b, and its polar axis is c. Space groups are those of the pure oxides. Each phase was tested for a plateau by relaxing its atoms further, towards 0.001 eV/Å, and then its cell if they moved, and any fall of over 0.5 meV per formula unit was kept. The cations are in one fixed quasi-random arrangement. Coordinations are Hoppe's effective ones, with their weighted bond lengths. The search for the tetragonal phase leans against forms in which Hf and Zr lose their eighth bond, and of two searches for a sevenfold phase, one that keeps it whole is preferred to one that half collapses. Two cells' levels are lined up by the mean electrostatic potential at their O atoms. There is no vibrational, surface or interface energy.", "known_errors": ["The checks against measurements give mean differences, for r²SCAN+rVV10 unless another method is named. Our marks were set beforehand. A value's is in brackets, and changes between compositions or stresses have to be within 50% of their size, with 80% going the right way.", "The polar phase's lattice constants, against measured ones of HfO2 with Ce, Y or Zr and of ZrO2: 0.6% off on 16 values (mark 1%). This met our marks.", "The HSE06 gap, against a film of Hf0.5Zr0.5O2: 6% too high on 1 value (mark 10%). This met our marks.", "The tetragonal phase's energy over the monoclinic's at 0 K, against the heats of that change in hot HfO2 and ZrO2: 28% too high on 2 values (mark 30%); the change is 98% off. This missed our marks.", "Whether the dopants with which one lab found a high remanent polarisation (Y, La, Sr, Ba, Nd, Sm and Er) favour polar over monoclinic HfO2, at 6.25%, more than those with a low one (Al, Ga, In, Mg, Co and Ni): 42 of 42 pairs go the right way. This met our marks. The order within either group wasn't tested.", "Which way HfO2's phases move with more Y, Sr, Ba, Mg or Ce, against experiment: 5 of 6 go the right way. This met our marks. The wrong one is Mg's.", "Other dopants weren't checked, nor the effects of vacancies or strain.", "VASP's r²SCAN+rVV10 differs by 6% on 23 energies (of 36 meV per formula unit on average).", "In undoped crystals, on 33 energies (of 47 meV per formula unit on average), the differences from the RPA are 6% for r²SCAN+rVV10, 33% for r²SCAN, 13% for PBEsol, 35% for LDA and 50% for HSE06.", "A doped cell's stress-free phases are searched twice, the second time harder. So a lower form may remain.", "Another quasi-random arrangement of the dopants changed 84 energies between phases by 24% on average, and 28 meV per formula unit at most."], "energy_over_the_polar_phase_meV_per_formula_unit": {"monoclinic (P2₁/c)": {"r²SCAN+rVV10": -21.2, "r²SCAN": -35.3, "PBEsol": -39.5, "LDA": -27.7, "HSE06": -44.5, "methods_agree_on_the_sign": "yes"}, "antipolar orthorhombic (Pbca)": {"r²SCAN+rVV10": -10.2, "r²SCAN": -5.0, "PBEsol": -7.8, "LDA": -10.5, "HSE06": -1.3, "methods_agree_on_the_sign": "too close to tell"}, "tetragonal (P4₂/nmc)": {"r²SCAN+rVV10": -20.7, "r²SCAN": -19.7, "PBEsol": -15.6, "LDA": -23.2, "HSE06": -23.3, "methods_agree_on_the_sign": "yes"}}, "lowest_of_these": {"r²SCAN+rVV10": "monoclinic or tetragonal (within 2 meV)", "r²SCAN": "monoclinic", "PBEsol": "monoclinic", "LDA": "monoclinic", "HSE06": "monoclinic"}, "r²SCAN+rVV10_over_the_polar_phase_in_two_other_quasi_random_arrangements_searched_once_meV_per_formula_unit": [{"monoclinic": -32.1, "antipolar": -9.6, "tetragonal": -37.9}, {"monoclinic": -16.7, "antipolar": -13.4, "tetragonal": 3.4}], "changes": {"from": "ZrO2, stress-free", "the monoclinic (P2₁/c) phase's energy over the polar phase's, in meV per formula unit": {"r²SCAN+rVV10": 13.0, "r²SCAN": 15.1, "PBEsol": 13.2, "LDA": 11.8, "HSE06": 18.2, "methods_agree_on_the_sign": "yes"}, "the antipolar orthorhombic (Pbca) phase's energy over the polar phase's, in meV per formula unit": {"r²SCAN+rVV10": 3.6, "r²SCAN": 5.0, "PBEsol": 3.4, "LDA": 2.7, "HSE06": 6.1, "methods_agree_on_the_sign": "yes"}, "the tetragonal (P4₂/nmc) phase's energy over the polar phase's, in meV per formula unit": {"r²SCAN+rVV10": -47.5, "r²SCAN": -50.1, "PBEsol": -41.6, "LDA": -33.3, "HSE06": -55.0, "methods_agree_on_the_sign": "yes"}, "the polar phase's gap, in eV": {"r²SCAN+rVV10": -2.14, "r²SCAN": -2.1, "PBEsol": -1.89, "LDA": -1.95, "HSE06": -2.27, "methods_agree_on_the_sign": "yes"}, "the polar phase's last filled and first empty levels, in eV": {"HSE06": [0.12, -2.15]}}, "phases": {"polar orthorhombic (Pca2₁)": {"search": "PET-MAD relaxed 51 starts, of which 49 kept this phase, and r²SCAN+rVV10 refined 3.", "r²SCAN+rVV10": {"a_b_c_A": [5.275, 5.067, 5.093], "volume_per_cation_site_A3": 34.04, "by_element": {"Ca": {"coordination": 6.7, "bond_A": 2.301, "bader_charge_e": 1.59}, "Zr": {"coordination": 6.6, "bond_A": 2.141, "bader_charge_e": 2.69}, "Mo": {"coordination": 5.9, "bond_A": 1.953, "bader_charge_e": 2.85}, "O": {"coordination": 3.2, "bond_A": 2.124, "bader_charge_e": -1.31}}, "mean_anion_shifts_from_fluorite_A": {"tetragonal_along_a": 0.359, "polar_along_c": 0.276, "antipolar_along_c": 0.268}, "rms_shift_from_the_pure_phase_A": 0.11}, "r²SCAN": {"a_b_c_A": [5.297, 5.081, 5.109]}, "PBEsol": {"a_b_c_A": [5.26, 5.057, 5.082]}, "LDA": {"a_b_c_A": [5.211, 5.02, 5.04]}, "gap_eV": {"r²SCAN+rVV10": 2.26, "r²SCAN": 2.3, "PBEsol": 1.98, "LDA": 1.95, "HSE06": 3.25}}, "monoclinic (P2₁/c)": {"search": "PET-MAD relaxed 51 starts, of which 51 kept this phase, and r²SCAN+rVV10 refined 2.", "r²SCAN+rVV10": {"a_b_c_A": [5.278, 5.126, 5.239], "angles_deg": [90.0, 90.0, 99.0], "volume_per_cation_site_A3": 35.01, "by_element": {"Ca": {"coordination": 6.7, "bond_A": 2.289, "bader_charge_e": 1.57}, "Zr": {"coordination": 6.6, "bond_A": 2.139, "bader_charge_e": 2.68}, "Mo": {"coordination": 6.0, "bond_A": 1.958, "bader_charge_e": 2.85}, "O": {"coordination": 3.3, "bond_A": 2.126, "bader_charge_e": -1.31}}}, "r²SCAN": {"a_b_c_A": [5.335, 5.155, 5.228], "angles_deg": [90.0, 90.0, 99.2]}, "PBEsol": {"a_b_c_A": [5.29, 5.129, 5.216], "angles_deg": [90.0, 90.0, 99.5]}, "LDA": {"a_b_c_A": [5.226, 5.084, 5.187], "angles_deg": [90.0, 90.0, 99.4]}, "gap_eV": {"r²SCAN+rVV10": 2.2, "r²SCAN": 2.18, "PBEsol": 1.89, "LDA": 1.91, "HSE06": 3.16}, "last_filled_and_first_empty_levels'_shifts_from_the_polar_phase_eV": {"HSE06": [-0.03, -0.12]}}, "antipolar orthorhombic (Pbca)": {"search": "PET-MAD relaxed 51 starts, of which 51 kept this phase, and r²SCAN+rVV10 refined 2.", "r²SCAN+rVV10": {"a_b_c_A": [5.256, 5.037, 5.093], "volume_per_cation_site_A3": 33.71, "by_element": {"Ca": {"coordination": 6.8, "bond_A": 2.306, "bader_charge_e": 1.59}, "Zr": {"coordination": 6.7, "bond_A": 2.145, "bader_charge_e": 2.69}, "Mo": {"coordination": 6.4, "bond_A": 1.975, "bader_charge_e": 2.86}, "O": {"coordination": 3.3, "bond_A": 2.128, "bader_charge_e": -1.31}}}, "r²SCAN": {"a_b_c_A": [5.265, 5.052, 5.109]}, "PBEsol": {"a_b_c_A": [5.243, 5.028, 5.082]}, "LDA": {"a_b_c_A": [5.205, 4.99, 5.038]}, "gap_eV": {"r²SCAN+rVV10": 2.25, "r²SCAN": 2.25, "PBEsol": 1.96, "LDA": 1.96, "HSE06": 3.24}, "last_filled_and_first_empty_levels'_shifts_from_the_polar_phase_eV": {"HSE06": [-0.08, -0.09]}}, "tetragonal (P4₂/nmc)": {"search": "PET-MAD relaxed 51 starts, of which 51 kept this phase, and r²SCAN+rVV10 refined 5.", "r²SCAN+rVV10": {"a_b_c_A": [5.199, 5.126, 5.095], "volume_per_cation_site_A3": 33.94, "by_element": {"Ca": {"coordination": 7.7, "bond_A": 2.359, "bader_charge_e": 1.6}, "Zr": {"coordination": 6.6, "bond_A": 2.15, "bader_charge_e": 2.69}, "Mo": {"coordination": 4.1, "bond_A": 1.806, "bader_charge_e": 2.82}, "O": {"coordination": 3.1, "bond_A": 2.112, "bader_charge_e": -1.32}}, "rms_shift_from_the_pure_phase_A": 0.21, "share_of_Hf_and_Zr_with_eight_bonds_of_those_that_vacancies_allow": 0.86}, "r²SCAN": {"a_b_c_A": [5.221, 5.139, 5.108]}, "PBEsol": {"a_b_c_A": [5.178, 5.117, 5.084]}, "LDA": {"a_b_c_A": [5.098, 5.084, 5.038]}, "gap_eV": {"r²SCAN+rVV10": 2.54, "r²SCAN": 2.59, "PBEsol": 2.23, "LDA": 2.1, "HSE06": 3.55}, "last_filled_and_first_empty_levels'_shifts_from_the_polar_phase_eV": {"HSE06": [-0.09, 0.21]}}, "non-polar orthorhombic (Pbcn)": {"search": "PET-MAD relaxed 27 starts, of which 0 kept this phase, and r²SCAN+rVV10 refined 2.", "not_found": "In r²SCAN+rVV10 it relaxed to a structure nearer to the tetragonal phase. It ended 0.21 Å rms from the pure tetragonal phase, with 0 atoms over 0.7 Å from its sites, and 11% of the way to the polar phase. That end lies at -20.7 meV per formula unit from the polar phase."}}, "r²SCAN+rVV10_structure_of_the_polar_phase": {"cell_A": [[10.55, 0.0, 0.0], [0.0, 10.135, 0.0], [0.0, 0.0, 10.187]], "fractional_positions": {"Ca": "0.0130 0.0087 0.0031; 0.5147 0.5025 0.5000", "Zr": "0.0171 0.0095 0.4991; 0.9843 0.2423 0.2509; 0.9872 0.2392 0.7492; 0.0115 0.5073 0.0021; 0.0135 0.5086 0.5002; 0.9836 0.7455 0.2551; 0.9807 0.7424 0.7522; 0.2341 0.0111 0.2449; 0.2329 0.0081 0.7501; 0.2617 0.2373 0.9920; 0.2685 0.2384 0.4966; 0.2327 0.5044 0.7543; 0.2686 0.7455 0.9955; 0.2614 0.7455 0.5034; 0.5149 0.0089 0.0021; 0.5132 0.0057 0.4941; 0.4910 0.2421 0.2554; 0.4854 0.2387 0.7498; 0.5142 0.5066 0.9984; 0.4880 0.7414 0.2490; 0.7378 0.0117 0.2490; 0.7412 0.0096 0.7568; 0.7664 0.2444 0.0026; 0.7661 0.2416 0.5026; 0.7335 0.5119 0.2497; 0.7326 0.5058 0.7486; 0.7692 0.7456 0.9994; 0.7626 0.7407 0.4984", "Mo": "0.2330 0.5123 0.2504; 0.4856 0.7366 0.7451", "O": "0.1383 0.1588 0.1314; 0.1194 0.1445 0.3755; 0.1341 0.1408 0.6227; 0.1280 0.1533 0.8674; 0.0708 0.4235 0.1934; 0.1894 0.4157 0.4143; 0.0700 0.4065 0.6757; 0.1833 0.4128 0.9332; 0.1492 0.6378 0.1353; 0.1132 0.6441 0.3775; 0.1388 0.6381 0.6273; 0.1118 0.6426 0.8810; 0.0765 0.9040 0.1940; 0.1873 0.9105 0.4324; 0.0717 0.9025 0.6734; 0.1915 0.9042 0.9206; 0.3840 0.1228 0.1251; 0.3684 0.0933 0.3737; 0.3841 0.1033 0.6238; 0.3692 0.1002 0.8758; 0.3092 0.3692 0.1856; 0.4278 0.3229 0.4236; 0.3192 0.3443 0.6738; 0.4282 0.3411 0.9289; 0.3836 0.6044 0.1279; 0.3459 0.6077 0.3650; 0.3918 0.6203 0.6374; 0.3674 0.6092 0.8732; 0.3283 0.8516 0.1635; 0.4337 0.8323 0.4306; 0.3245 0.8366 0.6859; 0.4423 0.8338 0.9140; 0.6344 0.1435 0.1254; 0.6165 0.1401 0.3749; 0.6344 0.1298 0.6267; 0.6128 0.1445 0.8781; 0.5647 0.4080 0.1761; 0.6910 0.3981 0.4154; 0.5747 0.4000 0.6922; 0.6837 0.4155 0.9340; 0.6326 0.6431 0.1187; 0.6231 0.6522 0.3685; 0.6306 0.6533 0.6343; 0.6044 0.6493 0.8674; 0.5685 0.9103 0.1811; 0.6819 0.9111 0.4339; 0.5574 0.8884 0.6874; 0.6821 0.9139 0.9336; 0.8765 0.1165 0.1334; 0.8681 0.1077 0.3781; 0.8881 0.1035 0.6272; 0.8592 0.1184 0.8712; 0.8275 0.3542 0.1722; 0.9401 0.3375 0.4332; 0.8203 0.3415 0.6768; 0.9377 0.3415 0.9293; 0.8895 0.6152 0.1249; 0.8665 0.6037 0.3762; 0.8825 0.6063 0.6247; 0.8608 0.6001 0.8767; 0.8190 0.8447 0.1776; 0.9307 0.8406 0.4308; 0.8131 0.8429 0.6771; 0.9236 0.8344 0.9167"}}, "run_times": ["one phase's search with PET-MAD, and its r²SCAN+rVV10 relaxations in our DFT code, 20 runs (96 atoms): 175 to 760 s each on 8 vCPUs (AMD EPYC, AMD EPYC 9755, Intel Xeon, Intel Xeon 6975P-C).", "tighter r²SCAN+rVV10 relaxations of the phases in our DFT code, 12 runs (96 atoms): 45 to 102 s each on 8 vCPUs (AMD EPYC 9755, Intel Xeon 6975P-C).", "r²SCAN+rVV10 single points in our DFT code, with a search for lower electronic states and Bader charges (96 atoms): 1,078 s on 8 vCPUs (AMD EPYC).", "the phases, bands and saddle relaxed again in r²SCAN, in our DFT code, with steps from PET-MAD (96 atoms): 1,463 s on 8 vCPUs (AMD EPYC).", "tighter r²SCAN relaxations of the phases in our DFT code (96 atoms): 222 s on 8 vCPUs (AMD EPYC 9755).", "r²SCAN single points in our DFT code, with a search for lower electronic states (96 atoms): 871 s on 8 vCPUs (AMD EPYC 9755).", "the phases, bands and saddle relaxed again in PBEsol, in our DFT code, with steps from PET-MAD (96 atoms): 1,106 s on 8 vCPUs (AMD EPYC).", "tighter PBEsol relaxations of the phases in our DFT code (96 atoms): 183 s on 8 vCPUs (AMD EPYC 9755).", "PBEsol single points in our DFT code, with a search for lower electronic states (96 atoms): 192 s on 8 vCPUs (AMD EPYC 9755).", "the phases, bands and saddle relaxed again in LDA, in our DFT code, with steps from PET-MAD (96 atoms): 1,255 s on 8 vCPUs (AMD EPYC).", "tighter LDA relaxations of the phases in our DFT code (96 atoms): 124 s on 8 vCPUs (AMD EPYC 9755).", "LDA single points in our DFT code, with a search for lower electronic states (96 atoms): 157 s on 8 vCPUs (AMD EPYC 9755).", "HSE06 single points in our DFT code, with a search for lower electronic states, 2 runs (96 atoms): 45 to 59 s each on one H100.", "r²SCAN+rVV10 single points in our DFT code, with a search for lower electronic states, 2 runs (96 atoms): 169 to 223 s each on 8 vCPUs (AMD EPYC 9755)."]}